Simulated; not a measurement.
{"formula": "C10H14N8O5", "space_group": "Pmmn", "property": "band gap", "method": {"name": "HSE06, without phonons or spin–orbit coupling, but for the values that name the coupling", "program": "dft", "known_error": "In our tests on crystals of molecules or rare-gas atoms, HSE06's gap was 2 to 4.6 eV narrower than our G₀W₀'s and 3.8 narrower than one measured band gap, though 0.3 above one edge of absorption."}, "notes": ["Coordinates of k are in the reciprocal axes of the conventional cell."], "structure": {"origin_choice": 2, "cell": {"a": 10.173, "b": 11.912, "c": 4.895}, "sites": [["C", "4e", 0.25, 0.0163, 0.088], ["C", "4e", 0.25, 0.5921, 0.9069], ["C", "4f", 0.579, 0.25, 0.1309], ["C", "8g", 0.0648, 0.591, 0.1914], ["H", "4e", 0.25, 0.0941, 0.9714], ["H", "4e", 0.25, 0.5758, 0.687], ["H", "4f", 0.0274, 0.25, 0.1017], ["H", "4f", 0.1748, 0.25, 0.5519], ["H", "4f", 0.5999, 0.25, 0.3501], ["H", "8g", 0.1032, 0.057, 0.4015], ["O", "2a", 0.25, 0.25, 0.4305], ["O", "8g", 0.0384, 0.1223, 0.7002], ["N", "8g", 0.1297, 0.6481, -0.0119], ["N", "8g", 0.1313, 0.4955, 0.2462]], "relaxed_in": "r²SCAN+rVV10", "starting_structure": "a measured one from the Crystallography Open Database"}, "values": {"band_gap_eV": 6.35, "gap_type": "indirect, but nearly direct", "valence_top_at": "Γ", "conduction_bottom_at": "zone-boundary point k = (0, 0, 0.5)", "least_direct_gap_eV": 6.36, "least_direct_gap_at": "zone-boundary point k = (0, 0, 0.5)", "band_gap_with_spin_orbit_eV": 6.35}, "ground_state": {"method": "r²SCAN+rVV10", "program": "dft", "energy_above_hull_meV_per_atom": 114, "band_gap_eV": 5.19, "magnetic_order": "none"}, "notes_on_the_results": {"notes": ["Spin–orbit coupling doesn't change the gap in r²SCAN on this structure, and so is taken not to change HSE06's.", "The remaining notes are on the crystal's structure and ground state.", "Its volume ends 5% smaller than in the measured structure from which it began. The calculation leaves out thermal and zero-point expansion."]}, "run_times": {"this_property": ["HSE06 single point with band energies (74 atoms, 8 k-points, bands at 4 k-points): 54 s on 16 vCPUs (Intel Xeon).", "r²SCAN single point (74 atoms, 16 k-points): 32 s on 4 vCPUs (Intel Xeon).", "r²SCAN single point (74 atoms, 72 k-points): 24 s on 16 vCPUs (Intel Xeon).", "r²SCAN single point with band energies, 2 runs (74 atoms, 16 k-points): 13 s (bands at 13 k-points) and 46 s (bands at 46 k-points) on 16 vCPUs (Intel Xeon).", "r²SCAN+SOC single point with band energies (74 atoms, 16 k-points, with a search for the band edges over many further k-points): 29 s on 16 vCPUs (Intel Xeon).", "Together these used 46 vCPU-minutes.", "Of these, the runs added for a study of the band edges with spin–orbit coupling (methods run: r²SCAN, r²SCAN+SOC) used 32 vCPU-minutes.", "A calculation may also rest on runs that weren't added for it."]}}